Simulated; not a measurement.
{"formula": "Nb5Bi", "space_group": "Cmmm", "property": "surface energy and work function", "of": {"face": "(0 1 0)", "terminations": ["Nb, with Nb at 0.18 Å and Nb at 2.23 Å beneath it as cut", "NbBi, with Nb at 2.26 Å beneath it as cut"]}, "method": {"name": "r²SCAN on a slab", "program": "dft", "known_error": "In our r²SCAN tests, work functions were 0.2 eV too low on average and up to 0.7 (37 faces of 16 crystals), and five elements' mean surface energies within 21% of measurement; compounds' are untested."}, "notes": ["The surface stress is rough: in our test on one face of a metal, it went from 0.8 to 1.9 N/m with the mesh and the thickness.", "The cut breaks 24.3 Nb–Bi (3.01 to 3.24 Å) and 24.3 Nb–Nb (2.87 to 3.37 Å) bonds per nm², for the two new faces together.", "The slab's two sides differ, so its energy and stress are their means, and any pair of numbers is in the order of the terminations.", "The slab is bare and stoichiometric. A learned potential (PET-OMat) chose its cut and starting positions, from which r²SCAN relaxed it, with its middle held. A reconstruction may have been missed, and no other thickness was tried.", "The values leave out spin–orbit coupling."], "values": {"mean_surface_energy_J_per_m2": 1.5, "work_function_eV": [4.44, 3.73], "mean_tensile_surface_stress_averaged_over_directions_N_per_m": 2.3, "outer_atoms_move_out_from_slab_middle_A": [{"Nb": -0.12}, {"Nb": -0.29, "Bi": 0.17}]}, "structure": {"cell": {"a": 4.649, "b": 13.854, "c": 3.543}, "sites": [["Nb", "2a", 0, 0, 0], ["Nb", "4i", 0, 0.3242, 0], ["Nb", "4j", 0, 0.1631, 0.5], ["Bi", "2c", 0.5, 0, 0.5]], "relaxed_in": "r²SCAN", "starting_structure": "a calculated one from the Alexandria database", "slab": {"atoms": 12, "thickness_A": 13.9, "surface_cell": {"a": 3.54, "b": 4.65, "gamma": 90.0}}}, "ground_state": {"method": "r²SCAN", "program": "dft", "energy_above_hull_meV_per_atom": 55, "magnetic_order": "none"}, "run_times": {"this_property": ["The learned potential PET-OMat, first guess at the structure, which DFT may not use (6 atoms): 11 s on 4 vCPUs (Intel Xeon).", "The learned potential PET-OMat, screening and relaxations of candidate slabs, 3 runs (at most 112 atoms): from 49 s (1 face) to 3.2 min (13 faces) on 16 vCPUs (AMD EPYC), summing to 5.0 min.", "r²SCAN relaxation in a fixed cell (12 atoms, 88 k-points, cell with vacuum, 4 steps): 31 s on 4 vCPUs (Intel Xeon 6975P-C).", "r²SCAN relaxation in a fixed cell, 4 runs (cell with vacuum): from 35 s (24 atoms, 55 k-points, 6 steps) to 87 s (30 atoms, 44 k-points, 6 steps) on 16 vCPUs (AMD EPYC), summing to 4.6 min.", "r²SCAN single point, 5 runs: from 45 s (12 atoms, 192 k-points, cell with vacuum) to 3.2 min (48 atoms, 64 k-points, cell with vacuum) on 4 vCPUs, summing to 8.5 min.", "r²SCAN single point, 5 runs: from 8 s (6 atoms, 1,920 k-points) to 1.7 min (60 atoms, 48 k-points, cell with vacuum) on 16 vCPUs, summing to 4.5 min.", "Together these used 4.4 vCPU-hours.", "These runs were for 5 cuts of its faces together."]}}